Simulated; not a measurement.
{"property": "binding energies and charge levels of a defect pair", "host": "zinc-blende CdTe", "formula": "CdTe", "space_group": "F-43m", "defect": "an interstitial H next to an interstitial H", "symbol": "H_i–H_i", "method": "The defects' values and the gaps are calculated by DFT, and not measured. The main ones are the hybrid HSE06's, with r²SCAN's beside them where those were obtained. The program is the DFT code, a plane-wave PAW code, at 420 eV, with one mean-value k-point in each supercell. In every functional the cell is held at r²SCAN's lattice, and the host's sites and the distances between them are r²SCAN's. At each charge r²SCAN relaxed many starts in the small cell (sites, bonds made or broken, spins and random moves), and the best of those in the main cell. HSE06 then relaxed the best few at the charges that might be stable, with further starts where a carrier might settle on one atom. Charged cells have Kumagai and Oba's correction (Phys. Rev. B 89, 195205), by our own code, with the static permittivity. Band edges are the perfect crystal's in the same functional, a hybrid's from a coarse mesh plus r²SCAN's change to a fine one, and they aren't shifted to the measured gap. As a check of the size, r²SCAN's lowest structures were relaxed again in the large cell. There is no spin–orbit coupling, dispersion term or vibrational energy. Each run's spin is collinear and fixed. Open shells with no net spin were tried only on dangling bonds in a covalent crystal, or where some moments had turned over by themselves. Holes on separate anions were mostly tried only with parallel spins, so their net spin is undecided.", "known_error": "Against 60 measured levels of pairs, most of them in Si and none a deep one in an oxide, this method's HSE06 missed by 0.09 eV on average and by at most 0.42, so close levels or spins may be in the wrong order, and 14 of the 60 came out metastable or at or beyond a band's edge. Against 18 measured binding energies HSE06 missed by 0.21 eV on average and by at most 0.74, nearly always binding too strongly. Other functionals' values weren't checked against measurements. Levels in wide-gap oxides and nitrides are probably less sure, since they move with the share of exact exchange. The large cell moved about 95% of r²SCAN's levels and bindings by 0.09 eV or less, though it tends to move a layered host's further. Searching 61 defects again, with three times the random moves, found a lower state in HSE06 for 5 of them, by 0.2 to 0.5 eV, and at 7 of 183 stable charges.", "definitions": "The two parts are nearest neighbours of their kinds of site, and an interstitial lies beside its partner or on an atom beside it. A binding energy is the separate parts' energy less the pair's, so it's positive where they attract. At a fixed charge the parts share it in the cheapest way that their counted states allow, which may leave a hole (h⁺) or an electron (e⁻) to the crystal. At a given Fermi level each has its own stable charge, and electrons come and go at that level. A neutral defect is the lowest of its neutral state and its charged ones with their carriers given to the crystal, at the band's edge or self-trapped. Each charge has the lowest sites, shape and spin that were found for it, so a level may join states on unlike sites. Levels are thermodynamic. Stable charges, structures and unlabelled values are HSE06's. A level at or just beyond an edge is of a localised state, and may lie inside the real gap, above all where HSE06's is too narrow. Another functional's values are for the same charges, from its own valence band, and may lie outside its own gap. They're left out where no such state was obtained in it, or its lowest isn't counted. A state isn't counted if a carrier has over 30% of its weight spread on the far half of the atoms, so shallow, hydrogen-like levels are missing, and such a donor or acceptor shows as charged across the gap. Nor is one in which the host breaks down at an extreme charge, by joining its anions with more holes than the parts bring or by further atoms leaving their sites, though most that have a milder charge's shape do count, as do most pairs with v_O at +2. Such states weren't searched in full. A state's energy is its cell's less the perfect cell's, with its electrons exchanged at the valence band's top and no reservoir for its atoms. Its nearest atoms are in Å from its middle. An atom's moment is the spin in its share of the cell, which can be a neighbour's dangling bond's. A small v is a vacancy.", "notes_with_values_in_HSE06_unless_they_name_another_method": [], "band_gap_eV": {"HSE06": 1.51, "r2SCAN": 1.17}, "binding_energies": {"at_fixed_charge": [{"reaction": "H_i(-1) + H_i(+1) → H_i–H_i(0)", "binding_eV": {"HSE06": 2.67, "r2SCAN": 2.62, "r2SCAN_in_the_large_cell": 2.62}}], "by_fermi_level_in_HSE06": [{"fermi_level": "the valence band's top", "reaction": "H_i(+1) + H_i(+1) + 2 e⁻ → H_i–H_i(0)", "binding_eV": {"HSE06": -0.02}}, {"fermi_level": "mid-gap", "reaction": "H_i(+1) + H_i(+1) + 2 e⁻ → H_i–H_i(0)", "binding_eV": {"HSE06": 1.5}}, {"fermi_level": "the conduction band's bottom", "reaction": "H_i(-1) + H_i(-1) → H_i–H_i(0) + 2 e⁻", "binding_eV": {"HSE06": 2.32}}], "between_neutral_defects_in_HSE06": {"binding_eV": {"HSE06": 3.01}, "with_their_carriers_in_the_crystal": ["H_i(+1)"]}}, "stable_charges_in_HSE06": [0], "charge_transition_levels": [], "parts_alone": {"H_i": {"stable_charges_in_HSE06": [1, -1], "charge_transition_levels": [{"transition": "(+1/-1)", "above_valence_band_eV": {"HSE06": 1.34, "r2SCAN": 1.01, "r2SCAN_in_the_large_cell": 1.01}, "below_conduction_band_in_HSE06_eV": 0.17}], "levels_of_metastable_charges_between": [{"transition": "(0/-1)", "above_valence_band_eV": {"HSE06": 0.88, "r2SCAN": 0.56, "r2SCAN_in_the_large_cell": 0.56}, "below_conduction_band_in_HSE06_eV": 0.63}]}}, "states": [{"method": "HSE06", "charge": 2, "stable_for_fermi_levels_eV": null, "net_spin_μB": 0, "structure": "One H lies between the sites, with 1 Te at 1.67 Å. One H lies between the sites, with 1 Te at 1.67 Å. Those two atoms are 4.88 Å apart. Of the host's other atoms, these have drawn apart: Cd–Te from 2.84 to 4.06 Å and Te–Cd from 2.84 to 4.04 Å.", "energy_eV": {"HSE06": -31.056}, "of_which_Kumagai_Oba_correction_eV": 0.392}, {"method": "HSE06", "charge": 0, "stable_for_fermi_levels_eV": [0.0, 1.51], "net_spin_μB": 0, "structure": "One H lies between the sites, with 1 H at 0.75 Å, 4 Cd at 2.68 to 3.13 Å and 1 Te at 2.90 Å. One H lies between the sites, with 1 H at 0.75 Å, 4 Cd at 2.69 to 3.14 Å and 1 Te at 2.91 Å. Those two atoms are 0.75 Å apart.", "energy_eV": {"HSE06": -31.358}, "of_which_Kumagai_Oba_correction_eV": 0, "nearest_atoms": ["H -0.37 -0.02 0.01", "H 0.37 0.02 -0.01", "Cd -1.65 -1.68 1.68", "Cd 1.66 1.67 1.68", "Cd 1.66 -1.68 -1.67", "Cd -1.65 1.67 -1.67", "Te -3.27 0.00 0.01", "Te 3.28 0.00 0.00", "Te 0.00 3.29 0.01", "Te 0.00 0.00 -3.29", "Te 0.00 -3.30 0.01", "Te 0.00 0.00 3.30"], "next_state_found": {"method": "HSE06", "higher_by_eV": {"HSE06": 0.19}, "net_spin_μB": 0, "structure": "One H lies between the sites, with 1 H at 0.74 Å, 3 Te at 2.60 to 2.97 Å and 2 Cd at 3.01 to 3.04 Å. One H lies between the sites, with 1 H at 0.74 Å, 3 Te at 2.63 to 2.93 Å and 2 Cd at 3.02 to 3.03 Å. Those two atoms are 0.74 Å apart."}}], "search": {"charges_tried": [-2, -1, 0, 1, 2, 3, 4], "r2SCAN_relaxations_in_the_small_cell": 401, "r2SCAN_relaxations_in_the_main_cell": 27, "HSE06_relaxations": 8}, "host_crystal": {"lattice": "relaxed in r²SCAN", "primitive_cell_Å": ["3.2787 -3.2787 0.0000", "-3.2787 0.0000 -3.2787", "3.2787 3.2787 0.0000"], "atoms_Å": ["Cd 0.0000 0.0000 0.0000", "Te 1.6394 -1.6394 -1.6393"], "static_permittivity_in_r2SCAN_xx_yy_zz": [10.7, 10.7, 10.7], "supercells": {"small": {"atoms": 64, "nearest_image_Å": 13.1}, "main": {"atoms": 216, "nearest_image_Å": 19.7, "matrix": [[-3, -6, -3], [-3, 0, 3], [-3, 0, -3]], "k_point": [0.23, -0.23, -0.25]}, "large": {"atoms": 304, "nearest_image_Å": 24.1}}}, "run_times": ["search of many r²SCAN relaxations, four at a time, in the small cell, 9 runs (65 to 66 atoms): 2,262 to 6,337 s each on 16 vCPUs (AMD EPYC, Intel Xeon).", "r²SCAN relaxation, in the main cell, 28 runs: 7 to 54 s each on one H100.", "HSE06 band edges, in the primitive cell (2 atoms): 16 s on 32 vCPUs (AMD EPYC).", "r²SCAN band edges, in the primitive cell, 2 runs (2 atoms): 8 to 29 s each on 32 vCPUs (AMD EPYC).", "HSE06 relaxation, in the main cell, 9 runs: 29 to 39 s each on one H100.", "r²SCAN relaxation, in the large cell, 3 runs: 12 to 23 s each on one H100."]}